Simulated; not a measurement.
{"formula": "Ca3RhPd", "space_group": "Fmmm", "property": "plasma frequency and Fermi velocity", "method": {"name": "r²SCAN", "program": "The DFT code and BoltzTraP2 26.3.1", "known_error": "In our tests on 28 metals, its plasma frequencies missed the measured ones by 13% in the median and were mostly too high, most of all in the magnets Fe and FeSn, at 1.7 and 2.6 times the measured."}, "notes": ["BoltzTraP2 interpolated the bands from 965 irreducible k-points. The sums over the Fermi surface are at 300 K, without spin–orbit coupling. The plasma frequency is Drude's, unscreened. All electrons are taken to have one mean free path λ, which isn't calculated. Correlations that make electrons heavier are left out."], "structure": {"cell": {"a": 6.29, "b": 9.733, "c": 15.748}, "sites": [["Ca", "8i", 0, 0, 0.188], ["Ca", "16m", 0, 0.1812, 0.3956], ["Rh", "8f", 0.25, 0.25, 0.25], ["Pd", "8g", 0.2091, 0, 0]], "relaxed_in": "r²SCAN", "starting_structure": "a calculated one from the Alexandria database"}, "values": {"plasma_frequency_eV": 4.07, "rms_fermi_velocity_1e5_m_per_s": 6.09, "resistivity_times_mean_free_path_1e-16_ohm_m2": 18.7, "lowest_plasma_frequency_eV": 3.14, "highest_plasma_frequency_eV": 5.04, "resistivity_times_mean_free_path_along_best_axis_1e-16_ohm_m2": 13.6, "resistivity_times_mean_free_path_along_worst_axis_1e-16_ohm_m2": 28.4}, "ground_state": {"method": "r²SCAN", "program": "dft", "energy_above_hull_meV_per_atom": 50, "magnetic_order": "none"}, "notes_on_the_results": {"notes": ["The plasma frequency is 5.04 eV along a, 3.80 along b and 3.14 along c, with a root mean square of 4.07. On their own k-mesh, these sums have 0.41 states per eV and atom at the Fermi level.", "The resistivity times λ is 13.6 × 10⁻¹⁶ Ω m² along a, 19.3 along b and 28.4 along c, with a harmonic mean of 18.7."]}, "run_times": {"this_property": ["r²SCAN single point with band energies, 7 runs (10 atoms, 192 k-points): from 11 s (bands at 66 k-points) to 36 s (bands at 387 k-points) on 16 vCPUs (AMD EPYC), summing to 2.6 min.", "BoltzTraP2, band interpolation and Boltzmann transport, 4 runs (10 atoms, 6 bands): from 4 s (66 irreducible k-points) to 8 s (965 irreducible k-points) on 4 vCPUs (AMD EPYC), summing to 22 s.", "Together these used 44 vCPU-minutes."]}}